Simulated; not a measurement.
{"formula": "K2Se", "space_group": "Fm-3m", "property": "an insulator's quasiparticle gap, as photoemission measures it", "method": {"name": "a repeat of G₀W₀, starting from the crystal as relaxed in r²SCAN+rVV10", "program": "VASP 6.6.1", "settings": {"start": "r²SCAN"}, "as_run": ["G₀W₀ was repeated only on a coarser k-mesh and with the smaller bases, with no estimate of the repeat's own error. The corrections for finer meshes and for the largest basis are our DFT code's in both results, and are unchecked."], "by_quantity": ["band gap, least direct gap: G₀W₀ from r²SCAN"], "the_first_calculation_in_general": "One step of many-body perturbation theory corrects a starting functional's band edges for screened exchange and correlation. Excitons, phonons and spin–orbit coupling, which usually lower absorption edges, are left out. Started from r²SCAN it averaged 0.1 eV above 24 simple solids' measured gaps, and started from HSE06 0.3, scattering by 0.2. From r²SCAN, shallow filled d levels left gaps too narrow, by 1.4 eV in CuCl and 0.5 in ZnO, probably partly because our basis is incomplete. Our DFT code calculates the quasiparticle levels. Our own scripts extrapolate them in plane waves and k-points, interpolate the corrections onto the crystal's denser bands, and for heavy atoms may estimate spin–orbit coupling from its effect in r²SCAN."}, "caution": "Some of these results are doubtful; see the notes after them.", "values": {"band_gap_by_G₀W₀_from_r²SCAN_in_eV": 4.12, "least_direct_gap_by_G₀W₀_from_r²SCAN_in_eV": 4.2, "excess_of_the_least_direct_gap_over_the_band_gap_by_G₀W₀_from_r²SCAN_in_eV": 0.08}, "structure": {"cell": {"a": 7.628}, "sites": [["K", "8c", 0.25, 0.25, 0.25], ["Se", "4a", 0, 0, 0]], "relaxed_in": "r²SCAN+rVV10", "starting_structure": "a measured one from the Crystallography Open Database"}, "notes_on_the_results": {"notes": ["VASP repeated G₀W₀ from r²SCAN on the ground state's structure, with its own PAW files, on 27 k-points. A band edge lies off that mesh, so the two codes are taken to differ there as they do on it. VASP also repeated the runs that extrapolate the basis, up to a cutoff of 260 eV in the screening, on a coarse mesh. The corrections for finer meshes and higher cutoffs are our DFT code's.", "Band gap by G₀W₀: 4.12 eV with VASP's runs in place of those of our DFT code, against 4.10 from our DFT code alone. The least direct gap is 4.20 eV, against 4.18.", "G₀W₀ was repeated only on a coarser k-mesh and with the smaller bases, with no estimate of the repeat's own error. The corrections for finer meshes and for the largest basis are our DFT code's in both results, and are unchecked."]}, "run_times": {"this_calculation": ["VASP, G₀W₀@r²SCAN quasiparticle energies with their ground state, 4 runs (3 atoms): from 25 s (4 k-points, 560 bands, 165 eV screening cutoff) to 17 min (4 k-points, 1,072 bands, 260 eV screening cutoff) on 16 vCPUs (AMD EPYC), summing to 21 min."]}}